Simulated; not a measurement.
{"material": "amorphous SiO₂/largely crystalline HfO₂ with an oxide layer of 75% Sc and 25% Bi", "family": "dipole layers between amorphous silica and largely crystalline hafnia", "design": {"dopant": "Bi", "codopant": "Sc", "share": 75}, "added_cations_1e14_per_cm2": {"Bi": 1.81, "Sc": 5.44}, "method": "Learned potentials made this structure. NEP89 quenched the two films, and PET-MAD relaxed them, and then, with every mass set to 25 u, melted the middle of the stack at 5000 K, held it at 3200 K for 4.5 ps, cooled it to 1400 K in 9 ps and then to 100 K, and relaxed it. r²SCAN at 500 eV (PAW, Γ point, dipole correction) then relaxed it for up to 12 steps, towards 0.12 eV/Å. Atoms tagged 0 stayed where the potentials put them, and those tagged 2 moved as one body. The undoped stacks' and crystalline oxides' values were calculated beforehand in the DFT code, with the same PAW files. A threshold shift is the vacuum step of a blank, which is the same stack with a layer of HfO₂, less this stack's.", "check_against_measurements": "This method missed its check: for six elements, differences between mean shifts were 0.32 V off, where 0.25 was allowed and predicting no change gives 0.44. That supports a large change's direction, and not its size. The other quantities are unchecked. No measured shift was compared for Bi. Measured with Sc alone, in other stacks: −0.05 V for a whole film of its oxide, with fixed charge taken out (Adachi et al., ECS Transactions 11(4), 157, 2007).", "limits": "There is no silicon channel, gate metal or fixed charge, and the layer was put at the interface by hand. The potentials have no explicit long-range electrostatics. PET-MAD's energies favour large dipoles more than r²SCAN's do, so it probably exaggerates differences between layers. The slab's free faces can set its gap. The melt's height is fixed by an assumed volume for each oxide, which the added thickness mostly repeats.", "note": "This is one small glass. Its step scatters from glass to glass by 0.6 to 1.2 V, depending on the layer, so only the mean of many is a prediction. A state's shares are as the DFT code divides it among the atoms, and another division would give other shares.", "zero_of_the_shifts": "The blank only adds HfO₂ to HfO₂, which should shift nothing, yet its vacuum step lies 0.26 ± 0.05 V from that of the stack with no layer, for an unknown cause. So the zero of these shifts is unsure by about that much, and those from the blank were mostly more negative than the measured ones.", "threshold_shift_of_all_cells_V": {"mean": -0.292, "standard_error": 0.066, "cells": 126, "mean_from_the_stack_with_no_layer": -0.022}, "r2SCAN": {"vacuum_step_hafnia_less_silica_eV": -1.798, "slab_gap_eV": 3.98, "highest_filled_state_shares": {"O": 0.96, "Si": 0.03, "Hf": 0.0, "Bi": 0.0, "Sc": 0.01}, "lowest_empty_state_shares": {"O": 0.4, "Si": 0.01, "Hf": 0.08, "Bi": 0.44, "Sc": 0.07}, "threshold_shift_V": 0.882, "largest_force_left_eV_per_angstrom": 0.089, "dopants": {"Bi": {"effective_coordination_number": 3.29, "oxygen_bond_angstrom": 2.189, "share_of_its_oxygens_on_Si": 0.33, "share_of_its_oxygens_on_Hf": 0.5}, "Sc": {"effective_coordination_number": 4.87, "oxygen_bond_angstrom": 2.059, "share_of_its_oxygens_on_Si": 0.46, "share_of_its_oxygens_on_Hf": 0.54}}, "Si_O_Si_bridges": 40, "oxygens_on_one_Si": 16, "O_O_bonds": 0}, "structure_from_the_learned_potentials": {"cell_angstrom": [10.5, 10.5, 30.0], "elements": "O O O O O O O O O O Si O O Si O Si O Si Si Si O O Si O Si Si O O O O O O O O O Si Si Si Si O O O O Si Si Si Si O O O O O O Si O Si Si Si O Si Si O O O Si O O O O O O O O O Hf O O Hf O O O O Hf Hf O Hf Hf O O O O O O O Hf Hf Hf O O O Hf O O O O Hf O O O O O Hf Hf O O O O Hf O O O Hf Hf O O Hf Hf O O O Hf O Hf O O Hf Hf O Hf O Hf O O O O Bi O O O O Sc Sc Sc O O O O O Sc Sc O Sc Bi O", "tags": "11111101011001100110110011000111111010000000110010101101010001010100000021221212222211112112111112211221111222121222221121212211222221111121221111111111111111111111", "positions_angstrom": [[1.809, 5.205, 12.567], [6.065, 7.934, 10.964], [9.317, 10.171, 11.186], [1.217, 0.516, 10.524], [10.085, 4.875, 11.225], [10.165, 4.351, 13.799], [4.453, 9.65, 7.212], [9.997, 10.42, 13.744], [8.537, 1.467, 6.763], [8.4, 6.824, 11.234], [5.413, 7.911, 14.174], [7.376, 3.233, 5.45], [0.946, 4.693, 7.452], [3.583, 2.19, 12.811], [5.744, 0.104, 11.03], [6.876, 3.673, 9.373], [5.668, 2.308, 6.975], [5.934, 0.201, 12.635], [1.603, 2.083, 10.732], [7.638, 4.477, 6.491], [7.562, 4.594, 10.467], [6.97, 2.113, 9.852], [7.037, 1.801, 6.235], [3.736, 7.984, 9.271], [5.36, 4.745, 17.354], [10.354, 10.291, 9.984], [4.227, 7.091, 6.864], [0.634, 2.072, 7.043], [2.06, 8.692, 7.345], [4.851, 8.087, 18.622], [6.427, 5.886, 17.092], [4.269, 6.055, 11.065], [7.485, 0.613, 12.948], [0.738, 2.752, 11.946], [6.512, 6.898, 13.375], [10.15, 5.696, 7.475], [8.272, 0.023, 17.212], [1.544, 3.213, 7.781], [5.978, 0.838, 9.622], [6.539, 0.26, 5.858], [0.088, 8.867, 9.177], [5.784, 6.479, 8.84], [7.687, 3.846, 7.989], [4.573, 2.698, 8.101], [7.23, 7.579, 12.047], [4.919, 7.112, 10.08], [0.469, 8.68, 7.595], [9.09, 5.178, 6.35], [4.014, 7.162, 14.053], [5.279, 3.87, 9.015], [2.545, 1.573, 13.922], [10.352, 9.984, 6.82], [3.138, 2.118, 11.279], [8.79, 10.141, 12.719], [9.738, 0.863, 8.95], [0.494, 4.336, 12.42], [5.798, 6.813, 7.233], [8.893, 5.53, 10.433], [4.536, 1.378, 9.057], [9.944, 0.983, 7.35], [3.575, 8.362, 7.682], [8.12, 8.68, 12.843], [6.461, 5.6, 6.404], [5.854, 8.311, 15.713], [6.073, 9.755, 7.075], [3.978, 3.628, 13.433], [9.519, 5.755, 8.969], [6.605, 8.215, 6.923], [3.15, 3.108, 7.44], [6.627, 10.364, 8.49], [1.504, 2.949, 9.369], [10.481, 7.232, 7.078], [4.625, 1.29, 22.733], [1.165, 0.214, 16.308], [1.123, 8.011, 24.122], [1.12, 9.265, 22.539], [8.91, 10.216, 18.718], [6.372, 5.427, 23.022], [4.31, 5.262, 18.57], [1.125, 6.54, 22.735], [6.371, 4.052, 24.492], [8.119, 9.267, 22.539], [9.872, 5.428, 23.022], [4.624, 2.76, 24.124], [7.924, 7.705, 19.027], [0.939, 4.13, 20.478], [10.076, 1.365, 19.362], [9.899, 2.751, 20.793], [8.122, 6.543, 22.732], [6.411, 5.158, 20.854], [1.106, 2.826, 18.852], [1.126, 4.014, 22.542], [0.818, 8.001, 18.363], [6.4, 10.151, 20.608], [3.032, 7.063, 18.252], [1.187, 9.154, 20.321], [5.856, 1.535, 19.056], [2.874, 1.612, 24.55], [2.872, 4.053, 24.501], [4.364, 0.089, 18.892], [8.003, 3.785, 20.479], [9.868, 1.614, 24.549], [2.874, 6.864, 24.55], [6.2, 2.646, 20.69], [1.066, 5.476, 18.948], [9.717, 6.574, 18.96], [6.675, 0.242, 17.519], [6.372, 9.304, 24.498], [8.123, 1.295, 22.724], [4.623, 6.542, 22.731], [4.043, 2.548, 19.228], [9.87, 0.177, 23.023], [4.676, 4.129, 20.38], [6.371, 6.861, 24.549], [9.872, 6.863, 24.548], [4.629, 9.266, 22.537], [4.62, 4.015, 22.541], [2.872, 0.178, 23.022], [2.862, 10.296, 20.986], [9.029, 1.436, 16.828], [1.122, 1.29, 22.739], [4.449, 9.207, 20.335], [4.624, 8.011, 24.122], [9.9, 0.014, 20.917], [2.873, 9.304, 24.491], [8.123, 2.761, 24.118], [8.249, 3.327, 17.272], [2.278, 2.72, 16.487], [8.123, 4.019, 22.536], [6.377, 1.61, 24.547], [8.122, 8.012, 24.123], [9.871, 4.055, 24.494], [6.375, 0.175, 23.022], [2.848, 4.839, 20.919], [1.223, 0.198, 19.013], [1.426, 4.331, 17.244], [8.304, 9.165, 20.364], [4.175, 0.938, 16.554], [1.122, 2.763, 24.126], [7.727, 4.0, 15.546], [2.873, 5.425, 23.027], [9.868, 9.305, 24.495], [2.974, 8.638, 16.951], [2.786, 7.875, 20.155], [8.57, 9.233, 16.346], [0.477, 1.521, 14.784], [8.084, 2.145, 19.118], [9.807, 5.317, 20.879], [2.223, 6.014, 16.69], [4.964, 1.38, 13.176], [2.698, 1.304, 17.994], [7.417, 7.555, 17.014], [4.794, 9.567, 17.028], [6.205, 3.4, 17.962], [10.123, 4.035, 16.569], [9.968, 7.967, 20.527], [9.231, 6.612, 16.845], [8.646, 4.707, 18.757], [9.151, 5.212, 15.201], [3.67, 5.588, 12.862], [5.447, 9.345, 13.36], [3.948, 2.526, 15.383], [0.898, 8.63, 16.267], [4.549, 4.212, 16.109]]}, "structure_after_r2SCAN": {"cell_angstrom": [10.5, 10.5, 30.0], "elements": "O O O O O O O O O O Si O O Si O Si O Si Si Si O O Si O Si Si O O O O O O O O O Si Si Si Si O O O O Si Si Si Si O O O O O O Si O Si Si Si O Si Si O O O Si O O O O O O O O O Hf O O Hf O O O O Hf Hf O Hf Hf O O O O O O O Hf Hf Hf O O O Hf O O O O Hf O O O O O Hf Hf O O O O Hf O O O Hf Hf O O Hf Hf O O O Hf O Hf O O Hf Hf O Hf O Hf O O O O Bi O O O O Sc Sc Sc O O O O O Sc Sc O Sc Bi O", "tags": "11111101011001100110110011000111111010000000110010101101010001010100000021221212222211112112111112211221111222121222221121212211222221111121221111111111111111111111", "positions_angstrom": [[1.705, 5.291, 12.402], [6.107, 7.89, 10.95], [9.302, 10.165, 11.171], [1.213, 0.496, 10.516], [9.975, 4.619, 11.149], [10.18, 4.332, 13.757], [4.453, 9.65, 7.212], [10.021, 10.321, 13.722], [8.537, 1.467, 6.763], [8.476, 6.753, 11.331], [5.344, 7.909, 14.089], [7.376, 3.233, 5.45], [0.946, 4.693, 7.452], [3.581, 2.104, 12.775], [5.776, 0.086, 11.022], [6.876, 3.673, 9.373], [5.668, 2.308, 6.975], [5.963, 0.208, 12.62], [1.636, 2.051, 10.71], [7.638, 4.477, 6.491], [7.483, 4.66, 10.448], [6.972, 2.116, 9.86], [7.037, 1.801, 6.235], [3.736, 7.984, 9.271], [5.117, 4.753, 17.175], [10.348, 10.286, 9.976], [4.227, 7.091, 6.864], [0.634, 2.072, 7.043], [2.06, 8.692, 7.345], [4.634, 8.035, 18.462], [6.216, 5.841, 16.884], [4.276, 6.047, 11.055], [7.512, 0.598, 12.963], [0.842, 2.72, 11.981], [6.505, 6.901, 13.386], [10.15, 5.696, 7.475], [8.061, -0.086, 17.09], [1.544, 3.213, 7.781], [5.978, 0.838, 9.622], [6.539, 0.26, 5.858], [0.088, 8.867, 9.177], [5.784, 6.479, 8.84], [7.687, 3.846, 7.989], [4.573, 2.698, 8.101], [7.253, 7.536, 12.044], [4.922, 7.108, 10.071], [0.469, 8.68, 7.595], [9.09, 5.178, 6.35], [3.95, 7.168, 13.915], [5.279, 3.87, 9.015], [2.585, 1.4, 13.884], [10.352, 9.984, 6.82], [3.176, 2.013, 11.236], [8.798, 10.107, 12.704], [9.738, 0.863, 8.95], [0.47, 4.304, 12.356], [5.798, 6.813, 7.233], [8.879, 5.488, 10.422], [4.536, 1.378, 9.057], [9.944, 0.983, 7.35], [3.575, 8.362, 7.682], [8.111, 8.662, 12.828], [6.461, 5.6, 6.404], [5.688, 8.294, 15.649], [6.073, 9.755, 7.075], [3.8, 3.58, 13.382], [9.519, 5.755, 8.969], [6.605, 8.215, 6.923], [3.15, 3.108, 7.44], [6.627, 10.364, 8.49], [1.504, 2.949, 9.369], [10.481, 7.232, 7.078], [4.323, 1.022, 22.619], [1.089, 0.169, 16.23], [0.821, 7.743, 24.009], [0.818, 8.997, 22.426], [8.55, 10.054, 18.631], [6.07, 5.159, 22.908], [4.128, 5.238, 18.45], [0.823, 6.272, 22.621], [6.069, 3.784, 24.379], [7.817, 8.999, 22.426], [9.57, 5.16, 22.909], [4.323, 2.492, 24.01], [7.673, 7.523, 18.878], [0.63, 3.922, 20.353], [9.751, 1.174, 19.216], [9.573, 2.545, 20.643], [7.82, 6.275, 22.619], [6.12, 4.973, 20.748], [0.799, 2.652, 18.691], [0.824, 3.746, 22.429], [0.565, 7.882, 18.24], [6.131, 9.793, 20.615], [2.819, 6.999, 18.099], [0.903, 8.972, 20.193], [5.472, 1.54, 18.614], [2.572, 1.344, 24.436], [2.57, 3.785, 24.387], [4.097, 0.01, 18.818], [7.689, 3.599, 20.332], [9.566, 1.346, 24.436], [2.573, 6.596, 24.437], [5.82, 2.494, 20.374], [0.773, 5.3, 18.851], [9.461, 6.405, 18.842], [6.457, 0.142, 17.285], [6.07, 9.036, 24.384], [7.821, 1.027, 22.61], [4.321, 6.274, 22.617], [3.658, 2.56, 18.962], [9.568, -0.091, 22.91], [4.36, 3.999, 20.239], [6.069, 6.593, 24.436], [9.571, 6.595, 24.435], [4.327, 8.998, 22.424], [4.318, 3.747, 22.428], [2.57, -0.09, 22.909], [2.558, 10.107, 20.872], [8.903, 1.306, 16.814], [0.82, 1.022, 22.626], [4.196, 9.084, 20.218], [4.322, 7.743, 24.008], [9.6, -0.205, 20.789], [2.571, 9.036, 24.378], [7.821, 2.493, 24.005], [8.05, 3.222, 17.108], [2.053, 2.641, 16.32], [7.821, 3.751, 22.423], [6.075, 1.342, 24.433], [7.82, 7.744, 24.01], [9.569, 3.787, 24.38], [6.073, -0.093, 22.908], [2.53, 4.641, 20.804], [0.92, 0.043, 18.905], [1.198, 4.237, 17.135], [8.008, 8.942, 20.265], [4.129, 1.054, 16.649], [0.821, 2.495, 24.013], [7.568, 3.882, 15.36], [2.572, 5.157, 22.913], [9.566, 9.037, 24.381], [2.743, 8.576, 16.812], [2.542, 7.722, 19.992], [8.46, 9.152, 16.219], [0.498, 1.482, 14.663], [7.743, 2.04, 18.917], [9.506, 5.09, 20.765], [1.927, 5.95, 16.595], [5.022, 1.418, 13.15], [2.354, 1.209, 17.88], [7.246, 7.474, 16.871], [4.556, 9.495, 16.932], [5.927, 3.342, 17.621], [9.902, 3.947, 16.465], [9.703, 7.748, 20.407], [9.018, 6.49, 16.702], [8.334, 4.574, 18.631], [8.97, 5.128, 15.05], [3.572, 5.564, 12.795], [5.428, 9.358, 13.32], [3.816, 2.552, 15.353], [0.636, 8.587, 16.162], [4.191, 4.346, 15.958]]}, "run_times": ["melt and quench of 2 cells with the learned potential PET-MAD, 64 runs (164 atoms): 3,296 to 5,388 s each on 4 vCPUs (AMD EPYC).", "r²SCAN relaxation, 126 runs (164 atoms): 92 to 1,962 s each on 16 vCPUs (AMD EPYC, Intel Xeon).", "HSE06 single point, 4 runs (164 atoms): 405 to 858 s each on 16 vCPUs (AMD EPYC, Intel Xeon)."]}